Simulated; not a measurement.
{"material": "SrIn3", "space_group": "P6_3/mmc (194)", "method": "Plane-wave PAW DFT in our DFT code, on a perfect, fully ordered crystal, which may really be disordered, or stable only at another pressure or temperature. The main method, r²SCAN, relaxed it at 0 K within its space group, and searched its primitive cell for a lower electronic or magnetic state. Its Fermi surface is in r²SCAN, PBEsol, LAK (the meta-GGA of Lebeda, Aschebrock and Kümmel), HSE06 and r²SCAN with spin–orbit coupling, all from that structure and any moments, with no further search. Spin–orbit coupling is left out unless it's named. The interpolated bands were cut into sheets at a row of energies, for a thermal mean at 295 K, and Chambers's formula was summed over the electrons' semiclassical orbits on them, without magnetic breakdown. Except in any section on phonons, the scattering isn't calculated. Every state is assumed to have either the same mean free path λ or the same relaxation time, whose size then cancels from the weak-field Hall coefficient. In r²SCAN, PBEsol, LAK, HSE06 and r²SCAN with spin–orbit coupling the sheets are the program's coarser ones, since the run with the usual ones failed. The Hall tensors for assumed scattering in r²SCAN, PBEsol, LAK, HSE06 and r²SCAN with spin–orbit coupling, at 295 K, and any bands' parts of them, come instead from further runs, in which our own code summed the weak-field limit of Chambers's formula over the sheets' triangles, with no orbits. Those sheets were cut at the usual accuracy, though in PBEsol, LAK, HSE06 and r²SCAN with spin–orbit coupling without the program's optional refinement.", "definitions": "The Hall tensor R is that of E = (R B) × J, and is negative for electrons. Its mean is a third of its trace. The Hall density is 1/|eR|, from that mean, and counts the carriers only for a single round pocket. ρλ is the resistivity times an equal path, and its mean is that of the mean conductivity. The Hall mobility is the size of the mean R over the mean resistivity, so in an anisotropic metal it mixes directions. It's left out where the anisotropy is extreme, or puts it above the mobility for every choice of axes. The ballistic conductance is per area of the named plane. x lies along a, y in the plane of a and b, and z at right angles to both.", "tests": "Our tests, as shares of a Hall tensor's largest component (or of 0.5e-10 m³/C, if that is more), for assumed scattering: in the main method, finer meshes and sheets moved about 4,000 metals' tensors at 0 K by a median 0.3%, about one in 100 by over 10%, and the worst by 56%. Our own sum over the triangles stands in for the orbits where the usual sheets failed, where ρλ differs over tenfold between directions, or where the tensors at 0 and 295 K lie very far apart. In PBEsol, VASP with BoltzTraP2 repeated 131 cells of up to 8 atoms within a median 2.5% for equal paths and 5% for equal times, though a tenth were over about 20% off, and the worst 73%. The finer settings moved the mean transverse magnetoresistance at 100 T nm by a median 0.3% of itself and up to 20%, where it's over 0.001%. HSE06's k-mesh is twice as coarse as the others', and neither it nor the phonons' meshes were tested.", "lab_check": "Our Hall coefficients missed their lab check, which was fixed beforehand for equal paths. In 15 nonmagnetic compounds at room temperature, two of them silicides and none an aluminide, the main method's differed from the measured ones by a median 59%, with one sign wrong, and 5 of 14 elements' signs were wrong too. For equal times the compounds' differed by 57%, with no sign wrong. With the phonons' own scattering they differed by 39%, with no sign wrong, in the 14 that gave a value. Most of the measurements are of films or were read off figures, and three doubtful ones were left out. Other studies of three of our worst misses, which we looked for only afterwards, differ from those used by up to tenfold and lie nearer to ours, so these figures may overstate our errors up to twofold.", "series": ["The In–Sr system: Hall coefficients"], "doubts": ["Some of these results are doubtful; see the notes after them."], "with_the_phonons'_scattering": "Its phonons weren't calculated, so its stability is unchecked too.", "Hall_coefficient_at_295_K_for_assumed_scattering_1e-10_m3_C": {"r²SCAN": {"equal_mean_free_paths": {"field along a": 1.87, "field along c": 7.45, "mean": 3.73}, "equal_relaxation_times": {"field along a": 0.46, "field along c": 6.12, "mean": 2.35}}, "PBEsol": {"equal_mean_free_paths": {"field along a": 1.45, "field along c": 7.71, "mean": 3.53}, "equal_relaxation_times": {"field along a": 0.991, "field along c": 6.35, "mean": 2.78}}, "LAK": {"equal_mean_free_paths": {"field along a": 2.34, "field along c": 7.62, "mean": 4.1}, "equal_relaxation_times": {"field along a": 0.284, "field along c": 6.0, "mean": 2.19}}, "HSE06": {"equal_mean_free_paths": {"field along a": 1.99, "field along c": 7.6, "mean": 3.86}, "equal_relaxation_times": {"field along a": 0.527, "field along c": 6.09, "mean": 2.38}}, "r²SCAN with spin–orbit coupling": {"equal_mean_free_paths": {"field along a": 1.62, "field along c": 7.56, "mean": 3.6}, "equal_relaxation_times": {"field along a": 0.744, "field along c": 5.51, "mean": 2.33}}}, "its_mean_for_equal_paths": {"sign": "All 5 methods with a value have it positive, though they share that assumption.", "range_across_methods_1e-10_m3_C": 0.57, "as_percent_of_their_mean_size": 15.0}, "from_that_mean": {"r²SCAN": {"sign": "as of holes", "Hall_density_1e22_per_cm3": 1.67, "Hall_density_per_atom": 0.486, "Hall_mobility_for_each_nm_of_path_cm2_V_s": 2.7}, "PBEsol": {"sign": "as of holes", "Hall_density_1e22_per_cm3": 1.77, "Hall_density_per_atom": 0.512, "Hall_mobility_for_each_nm_of_path_cm2_V_s": 2.56}, "LAK": {"sign": "as of holes", "Hall_density_1e22_per_cm3": 1.52, "Hall_density_per_atom": 0.441, "Hall_mobility_for_each_nm_of_path_cm2_V_s": 2.94}, "HSE06": {"sign": "as of holes", "Hall_density_1e22_per_cm3": 1.62, "Hall_density_per_atom": 0.469, "Hall_mobility_for_each_nm_of_path_cm2_V_s": 2.82}, "r²SCAN with spin–orbit coupling": {"sign": "as of holes", "Hall_density_1e22_per_cm3": 1.73, "Hall_density_per_atom": 0.503, "Hall_mobility_for_each_nm_of_path_cm2_V_s": 2.48}}, "by_band_in_r²SCAN_for_equal_paths": {"about": "The bands near the Fermi level, upwards in energy, but for those with next to no part. Two that a screw axis sticks together on a face of the zone count as one.", "bands": [{"percent_of_the_conductivity": 9.0, "part_of_the_mean_Hall_coefficient_1e-10_m3_C": 1.58}, {"percent_of_the_conductivity": 87.5, "part_of_the_mean_Hall_coefficient_1e-10_m3_C": 2.92}, {"percent_of_the_conductivity": 3.5, "part_of_the_mean_Hall_coefficient_1e-10_m3_C": -0.776}]}, "magnetoresistance": {"about": "The rise of the resistivity in a field, in % and to no finer than 0.001, for equal paths. It depends only on the field times the path. A mean is over fields and currents along x, y and z. These values have no lab check.", "transverse_mean": {"r²SCAN": {"100 T nm": 3.4, "1000 T nm": 79.0}, "PBEsol": {"100 T nm": 3.5, "1000 T nm": 80.0}, "LAK": {"100 T nm": 3.3, "1000 T nm": 78.0}, "HSE06": {"100 T nm": 3.4, "1000 T nm": 80.0}, "r²SCAN with spin–orbit coupling": {"100 T nm": 3.2, "1000 T nm": 83.0}}, "longitudinal_mean": {"r²SCAN": {"100 T nm": 1.4, "1000 T nm": 23.0}, "PBEsol": {"100 T nm": 1.4, "1000 T nm": 23.0}, "LAK": {"100 T nm": 1.3, "1000 T nm": 23.0}, "HSE06": {"100 T nm": 1.4, "1000 T nm": 24.0}, "r²SCAN with spin–orbit coupling": {"100 T nm": 1.1, "1000 T nm": 18.0}}, "in_r²SCAN_at_100_T_nm": {"field along x": {"current along x": 1.7, "current along y": 4.3, "current along z": 2.6}, "field along y": {"current along x": 4.2, "current along y": 2.0, "current along z": 2.7}, "field along z": {"current along x": 3.2, "current along y": 3.2, "current along z": 0.4}}}, "Fermi_surface": {"r²SCAN": {"rho_lambda_1e-16_ohm_m2": {"along a": 17.0, "along c": 10.0, "mean": 13.8}, "mean_speed_1e5_m_s": 7.48, "ballistic_conductance_1e15_S_m2": {"(0001)": 0.64, "(10-10)": 0.44, "(11-20)": 0.456, "(10-11)": 0.601}}, "PBEsol": {"rho_lambda_1e-16_ohm_m2": {"along a": 16.9, "along c": 10.1, "mean": 13.8}, "mean_speed_1e5_m_s": 7.04, "ballistic_conductance_1e15_S_m2": {"(0001)": 0.632, "(10-10)": 0.44, "(11-20)": 0.457, "(10-11)": 0.599}}, "LAK": {"rho_lambda_1e-16_ohm_m2": {"along a": 17.1, "along c": 10.1, "mean": 13.9}, "mean_speed_1e5_m_s": 7.62, "ballistic_conductance_1e15_S_m2": {"(0001)": 0.635, "(10-10)": 0.437, "(11-20)": 0.453, "(10-11)": 0.594}}, "HSE06": {"rho_lambda_1e-16_ohm_m2": {"along a": 16.8, "along c": 9.95, "mean": 13.7}, "mean_speed_1e5_m_s": 8.2, "ballistic_conductance_1e15_S_m2": {"(0001)": 0.642, "(10-10)": 0.443, "(11-20)": 0.46, "(10-11)": 0.606}}, "r²SCAN with spin–orbit coupling": {"rho_lambda_1e-16_ohm_m2": {"along a": 17.7, "along c": 10.6, "mean": 14.5}, "mean_speed_1e5_m_s": 7.21, "ballistic_conductance_1e15_S_m2": {"(0001)": 0.605, "(10-10)": 0.421, "(11-20)": 0.436, "(10-11)": 0.57}}}, "at_0_K": {"Hall_coefficient_1e-10_m3_C": {"r²SCAN": {"equal_mean_free_paths": {"field along a": 2.79, "field along c": 8.92, "mean": 4.84}, "equal_relaxation_times": {"field along a": 0.151, "field along c": 6.64, "mean": 2.31}}}, "largest_change_of_a_component_with_finer_meshes_and_sheets_in_r²SCAN": {"equal_mean_free_paths": {"1e-10_m3_C": 0.035, "percent_of_the_largest_component": 0.4}, "equal_relaxation_times": {"1e-10_m3_C": 0.01, "percent_of_the_largest_component": 0.1}}}, "copper_calculated_likewise": {"Hall_coefficient_at_295_K_1e-10_m3_C": {"with_the_phonons'_scattering": {"r²SCAN": -0.399, "PBEsol": -0.389, "RPBE": -0.477}, "equal_mean_free_paths": {"r²SCAN": -0.357, "PBEsol": -0.358, "LAK": -0.35, "HSE06": -0.375}, "equal_relaxation_times": {"r²SCAN": -0.452, "PBEsol": -0.453, "LAK": -0.444, "HSE06": -0.472}}, "transverse_magnetoresistance_at_100_T_nm_percent": {"r²SCAN": 0.027, "PBEsol": 0.027, "LAK": 0.027, "HSE06": 0.028}}, "structure_in_r²SCAN": {"conventional_cell": {"lengths_A": [7.2808, 7.2808, 5.053], "angles_deg": [90.0, 90.0, 120.0]}, "primitive_vectors_A": [[7.2808, 0.0, 0.0], [-3.6404, 6.3053, 0.0], [0.0, 0.0, 5.053]], "fractional_sites": [["Sr", 0.3333, 0.6667, 0.25], ["Sr", 0.6667, 0.3333, 0.75], ["In", 0.8518, 0.7036, 0.25], ["In", 0.2964, 0.1482, 0.25], ["In", 0.8518, 0.1482, 0.25], ["In", 0.1482, 0.2964, 0.75], ["In", 0.7036, 0.8518, 0.75], ["In", 0.1482, 0.8518, 0.75]]}, "notes_on_the_results": {"doubts": ["In HSE06 the program warned of a possible lower state, with a gap or unpaired spins, though true metals can get that warning too. None was searched for."]}, "run_times": ["r²SCAN relaxation of the crystal, with a search for lower electronic states, in our DFT code (8 atoms): 119 s on 32 vCPUs (Intel Xeon).", "r²SCAN Fermi sheets at 295 K, with their orbits in a magnetic field, in our DFT code, in which at least one calculation stopped for want of memory: 23 s on 16 vCPUs (AMD EPYC).", "r²SCAN Fermi sheets at 295 K, with their orbits in a magnetic field, in our DFT code (8 atoms): 82 s on 16 vCPUs (AMD EPYC).", "r²SCAN Fermi sheets at 0 K, with their orbits in a magnetic field, in our DFT code, 2 runs (8 atoms): 85 to 147 s each on 16 vCPUs (Intel Xeon).", "PBEsol Fermi sheets at 295 K, with their orbits in a magnetic field, in our DFT code, in which at least one calculation stopped for want of memory: 34 s on 16 vCPUs (Intel Xeon).", "PBEsol Fermi sheets at 295 K, with their orbits in a magnetic field, in our DFT code (8 atoms): 64 s on 16 vCPUs (Intel Xeon).", "LAK Fermi sheets at 295 K, with their orbits in a magnetic field, in our DFT code, in which at least one calculation stopped for want of memory: 120 s on 16 vCPUs (Intel Xeon).", "LAK Fermi sheets at 295 K, with their orbits in a magnetic field, in our DFT code (8 atoms): 50 s on 16 vCPUs (Intel Xeon).", "HSE06 Fermi sheets at 295 K, with their orbits in a magnetic field, in our DFT code, in which at least one calculation stopped for want of memory: 30 s on 16 vCPUs (AMD EPYC).", "HSE06 Fermi sheets at 295 K, with their orbits in a magnetic field, in our DFT code (8 atoms): 103 s on 16 vCPUs (AMD EPYC 9755).", "r²SCAN with spin–orbit coupling Fermi sheets at 295 K, with their orbits in a magnetic field, in our DFT code, in which at least one calculation stopped for want of memory: 174 s on 16 vCPUs (AMD EPYC 9755).", "r²SCAN with spin–orbit coupling Fermi sheets at 295 K, with their orbits in a magnetic field, in our DFT code (8 atoms): 51 s on 16 vCPUs (AMD EPYC).", "r²SCAN Fermi sheets at 295 K, for the sum over their triangles, in our DFT code (8 atoms): 379 s on 16 vCPUs (AMD EPYC 9755).", "PBEsol Fermi sheets at 295 K, for the sum over their triangles, in our DFT code (8 atoms): 25 s on 16 vCPUs (AMD EPYC).", "LAK Fermi sheets at 295 K, for the sum over their triangles, in our DFT code (8 atoms): 46 s on 16 vCPUs (Intel Xeon).", "HSE06 Fermi sheets at 295 K, for the sum over their triangles, in our DFT code (8 atoms): 82 s on 16 vCPUs (Intel Xeon).", "r²SCAN with spin–orbit coupling Fermi sheets at 295 K, for the sum over their triangles, in our DFT code (8 atoms): 85 s on 16 vCPUs (AMD EPYC)."]}